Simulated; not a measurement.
{"what": "Modifying a surface, as before an etch: OH replaced by Br, on hydroxylated monoclinic HfO₂(001), with 7.6 bridging OH per nm²", "coverage": "6 exchanges in the cell, which is 5.7 per nm², or 3/2 for each (1×1) cell of the unreconstructed face", "series": "The coverage changes, through 1, 2, 4, 6 and 8 in the cell.", "method": "Plane-wave PAW DFT in our DFT code, with a smooth cutoff centred on 570 eV, a Γ-centred 2×2 mesh, a dipole correction, and Gaussian smearing of 0.02 eV, extrapolated to zero. Slabs and gases were relaxed in r²SCAN+rVV10. RPBE, rev-vdW-DF2 and HSE06 are single points on the r²SCAN+rVV10 structures and lattice, and of those only rev-vdW-DF2 has dispersion. The cell keeps the untreated lattice, so a modified layer can be strained. Energies have no zero-point, thermal or spin–orbit terms, and none is a barrier. Each slab's energy had a search for lower electronic states, spin-polarised ones included (a lighter one in HSE06). Each gas is the lowest of a few shapes, in each functional's own lowest spin, which needn't be the measured ground state.", "starting_surface": "Hf₃₂H₁₆O₇₂, over 105.5 Å². The slab was cut from the bulk crystal, with 4 trilayers, of which the lowest is held. Water was split on it, at places that were sought with the learned potential PET-MAD and ranked in r²SCAN+rVV10. Its back has the same ending, which is held too.", "search": "Basin hopping with short anneals, on the learned potentials PET-MAD-XS and PET-MAD-S (1.6), which have no spin, tried 9,667 structures, with the added atoms on the surface, in its bonds and beneath it. From the lowest, 200 more were tried on another learned potential. The lowest structures on like materials and with other added elements were also tried here, first on a learned potential. The surface's own atoms could move, but none was added or lost beyond the exchange, which fixes only the net composition. A structure didn't count if a molecule had come off (but for a hydride that hydrogen bonds hold), if two like added atoms had bonded, if one lay among the held atoms, or if it stood over 6 Å above the starting top. DFT calculated 20 of them and relaxed 16, with PET-MAD-S choosing the optimiser's steps. The lowest in this cell needn't be the real surface's form, nor one that it can reach.", "known_errors": "This surface's values haven't been checked against measurements. On elemental metals, r²SCAN+rVV10 overbound 14 measured adatoms by a mean 12% of their bonds (0.41 eV), and RPBE erred by 5%. Against nine measured enthalpies of reactions among main-group gases, the bare electronic energies were off by a mean 2% (0.16 eV) in r²SCAN+rVV10, 8% in RPBE, 5% in rev-vdW-DF2 and 2% in HSE06. Against four of tungsten's fluorides, which also lack spin–orbit coupling, r²SCAN+rVV10 overbound by a mean 7% (0.9 eV). Removal energies haven't been checked against measurements, and aren't etch rates. They can jump by several eV between coverages, with how well the hole heals. Of about 1,600 whose remaining atoms another calculation also reached, a fifth were over 10% lower with the rest in its lowest known form. RPBE's removal energies can be far below the others'. In one test each on Si, TiN and HfO₂, relaxing the slabs in RPBE at its own volume raised them by 1, 5 and 19% (up to 0.65 eV), which closed under a fifth of that difference. A second search, twice as hard and from another seed, ended over 0.05 eV a cell above or below the first in 3 of 78 plain overlayers, and in 33 of 76 rebuilt layers. Those 33 differed by a median 3% of the mean reaction energy (0.04 eV), and four by over 10%. On the same structures and one k-point, VASP differed from our DFT code by a mean 0.7% in both 173 reaction energies (0.01 eV) and 100 removal energies (0.03 eV).", "lowest_structure_in_r²SCAN+rVV10": "The added atoms lie on the surface, and break none of its back bonds.", "reaction_energies_eV (negative is downhill)": [{"reaction": "OH(surface) + HBr(g) → Br(surface) + H₂O(g)", "mean_from_the_starting_surface": {"r²SCAN+rVV10": 0.07, "RPBE": 0.13, "rev-vdW-DF2": 0.09, "HSE06": 0.1}, "methods_on_its_sign": "they agree", "mean_from_4_to_6_in_the_cell": {"r²SCAN+rVV10": 0.24, "RPBE": 0.43, "rev-vdW-DF2": 0.28, "HSE06": 0.3}}, {"reaction": "OH(surface) + 1/2 Br₂(g) → Br(surface) + 1/2 O₂(g) + 1/2 H₂(g)", "mean_from_the_starting_surface": {"r²SCAN+rVV10": 2.04, "RPBE": 2.01, "rev-vdW-DF2": 2.07, "HSE06": 2.18}, "methods_on_its_sign": "they agree"}], "taking_off_an_atom": {"about": "The energy to take one atom of the surface into the gas, alone or with ligands from within 5 Å. PET-MAD-S ranked up to 12 unlike atoms that have enough within that reach, mostly with only their own and the nearest others, and DFT relaxed what the easiest of those left behind. That had no further search, so each value is an upper bound on its reaction's energy in this cell. A lone atom was taken from a modified site. Bonds and moves are net changes, since a like atom can drop into the hole. Only these products were tried.", "from_this_surface": [{"leaves_as": "HfBr₄(g)", "its_unpaired_electrons_in_r²SCAN+rVV10": 0, "energy_eV": {"r²SCAN+rVV10": 4.08, "RPBE": 0.42, "rev-vdW-DF2": 3.31, "HSE06": 2.31}, "methods_on_the_sign": "they agree", "bonds_cut": {"Hf–O": 4, "Hf–Br": 6}, "net_bonds_gained_by_the_rest": {"Hf–O": 1, "Hf–Br": 1}, "its_ligands": "It had 2 of its 4 ligands, but by the net change it left 1 of those behind, and took 3 from other atoms.", "atoms_tried": 2, "largest_move_of_the_rest_Å": 1.88}]}, "the_modified_layer": {"about": "All in r²SCAN+rVV10, as means over each group. For the surface's own atoms, two numbers are the values before and after the modification. Bonds are judged by distance. A back bond joins two of the starting surface's atoms, other than H and terminal groups, and counts as broken once it's 25% longer or another atom has gone into it. ICOHP (more negative for a stronger covalent bond, and not a bond energy) and the bond order ICOBI come from our DFT code's own, still provisional projection, and compare only between bonds of the same elements. Bader's charges are left out where their basins are in doubt. Löwdin's depend on the projection, and show only trends.", "added_atoms": [{"atoms": "4 Br, bonded to 2 Hf", "height_over_those_Å": 2.03, "Bader_charge_e": -0.63, "Löwdin_charge_e": -0.23, "Br–Hf": {"length_Å": 2.756, "range_Å": [2.61, 2.92], "ICOHP_eV": -3.12, "ICOBI": 0.52}}, {"atoms": "2 Br, bonded to 1 Hf", "height_over_those_Å": 2.56, "Bader_charge_e": -0.65, "Löwdin_charge_e": -0.38, "Br–Hf": {"length_Å": 2.609, "ICOHP_eV": -4.27, "ICOBI": 0.81}}], "lowest_and_highest_added_atom_over_the_starting_top_Å": [-0.03, 0.98], "mean_distance_to_the_nearest_like_added_atom_Å": {"Br": 3.61}, "the_surface's_atoms": [{"atoms": "6 Hf, bonded to 1 Br of the added atoms", "rise_Å": -0.08, "Bader_charge_e": [2.71, 2.65], "change_of_Löwdin_charge_e": -0.11, "back_bonds_an_atom": {"before": 6.7, "kept": 5.3, "lost_in_the_exchange": 1.3}, "kept_back_bonds": {"to": "O", "length_Å": [2.142, 2.104], "ICOHP_eV": [-4.53, -4.96], "ICOBI": [0.552, 0.598]}}, {"atoms": "2 Hf, bonded to 2 Br of the added atoms", "rise_Å": -0.01, "Bader_charge_e": [2.69, 2.58], "change_of_Löwdin_charge_e": -0.17, "back_bonds_an_atom": {"before": 6.0, "kept": 4.0, "lost_in_the_exchange": 2.0}, "kept_back_bonds": {"to": "O", "length_Å": [2.117, 2.061], "ICOHP_eV": [-4.7, -5.46], "ICOBI": [0.562, 0.695]}}], "broken_back_bonds_in_the_cell": 0}, "levels_eV": {"about": "The edges are the highest filled and lowest empty levels on the mesh, from the vacuum over the top face. The whole slab's are often states of its untreated back, so the upper half's take only levels with a third or more of their weight above about the starting slab's middle, and can jump by 1 eV or more as a level crosses that share. They are a thin slab's, which may be surface states, and aren't the bulk's ionisation energy or electron affinity.", "edges": {"r²SCAN+rVV10": {"before": {"whole_slab": [-7.09, -2.26], "upper_half": [-7.09, -2.26]}, "after": {"whole_slab": [-7.18, -3.8], "upper_half": [-7.18, -3.8]}}, "HSE06": {"before": {"whole_slab": [-7.82, -1.85], "upper_half": [-7.85, -1.85]}, "after": {"whole_slab": [-7.69, -3.4], "upper_half": [-7.69, -3.4]}}}, "rise_of_the_vacuum_level_over_the_held_atoms'_potential": {"r²SCAN+rVV10": 1.48, "RPBE": 1.46, "rev-vdW-DF2": 1.36, "HSE06": 1.49}}, "other_structures": {"others_that_r²SCAN+rVV10_relaxed_to_within_0.01_to_0.2_eV_a_cell": 1, "some_with_other_sites_or_bonds (which needn't be the next lowest)": [{"r²SCAN+rVV10_energy_above_this_one_eV_a_cell": 0.16, "added_atoms": "3 Br bonded to 2 Hf; 2 Br bonded to 1 Hf; 1 Br bonded to 3 Hf. Broken bonds of the surface's own: 2. New ones: 1."}]}, "structure": {"about": "Relaxed in r²SCAN+rVV10, in Cartesian Å, and without its 78 deepest atoms.", "cell": [[10.179, 0.0, 0.0], [0.0, 10.368, 0.0], [0.0, 0.0, 31.0]], "added": ["Br 4.51 5.58 14.45", "Br 9.60 5.56 14.44", "Br 3.03 9.09 13.77", "Br 8.15 9.08 13.76", "Br 8.04 2.17 13.44", "Br 2.96 2.19 13.44"], "others": ["H 2.12 6.33 13.60", "H 7.18 6.30 13.59", "O 2.27 6.38 12.64", "O 7.36 6.37 12.64", "O 5.70 9.59 11.97", "O 5.65 4.30 11.95", "O 0.62 9.60 11.94", "O 0.57 4.31 11.93", "Hf 4.02 5.40 11.89", "Hf 9.11 5.40 11.89", "Hf 4.01 0.12 11.79", "Hf 9.10 0.12 11.78", "Hf 6.74 7.98 11.45", "Hf 1.65 7.98 11.45", "Hf 6.66 2.84 11.29", "Hf 1.58 2.84 11.29", "O 10.10 6.96 11.18", "O 5.01 6.95 11.17", "O 10.15 1.69 11.09", "O 5.06 1.68 11.09", "O 8.32 3.93 10.51", "O 3.23 3.93 10.51", "O 3.25 9.08 10.51", "O 8.33 9.08 10.50", "O 2.74 1.20 10.25", "O 7.83 1.20 10.25", "O 2.75 6.45 10.19", "O 7.84 6.45 10.19", "O 6.05 8.56 9.49", "O 0.97 8.55 9.48"]}, "second_search": {"method": "A random sample of series was searched again, twice as hard and from another seed, with the same DFT. The rest of this record is the first search's.", "lowest_structure_in_r²SCAN+rVV10": "The added atoms lie on the surface, and break none of its back bonds.", "mean_energy_of OH(surface) + HBr(g) → Br(surface) + H₂O(g), eV": {"r²SCAN+rVV10": 0.07, "RPBE": 0.13, "rev-vdW-DF2": 0.09}, "rise_of_the_vacuum_level_eV": {"r²SCAN+rVV10": 1.48, "RPBE": 1.46, "rev-vdW-DF2": 1.36}}, "run_times": ["r²SCAN+rVV10 relaxation of the starting surface in our DFT code, with other functionals' single points (120 atoms): 681 s on 16 vCPUs (AMD EPYC).", "r²SCAN+rVV10 relaxations of a gas in our DFT code, with other functionals' single points, 6 runs (2 to 5 atoms): 29 to 800 s each on 8 vCPUs (AMD EPYC).", "relaxations with the treatment undone, on the learned potential PET-MAD-S (1.6): 178 s on 16 vCPUs (AMD EPYC).", "HSE06 single points in our DFT code, from r²SCAN+rVV10's states (120 atoms): 62 s on one H200.", "basin hopping on the learned potentials PET-MAD-XS and PET-MAD-S (1.6), 4 runs (114 atoms): 1,066 to 3,539 s each on 16 vCPUs (AMD EPYC).", "random changes to structures, with no calculation, 2 runs: 8 to 12 s each on 4 vCPUs (AMD EPYC, Intel Xeon).", "relaxations with a learned potential, and not DFT, 4 runs (114 atoms): 1 to 29 s each on one shared H100.", "r²SCAN+rVV10 relaxations of a coverage's candidates in our DFT code, with other functionals' single points, 2 runs (114 atoms): 8,656 to 10,416 s each on 16 vCPUs (AMD EPYC 9755, Intel Xeon Platinum 8375C).", "r²SCAN+rVV10 relaxations of the surfaces that products leave behind, in our DFT code, with other functionals' single points (109 atoms): 967 s on 16 vCPUs (Intel Xeon).", "HSE06 single points in our DFT code, from r²SCAN+rVV10's states (114 atoms): 4,899 s on 32 vCPUs (AMD EPYC 9755)."]}